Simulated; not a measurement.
{"material": "amorphous Ga₃₉Ta₃₃Hf₂₈ oxide", "nominal_atomic_percent": {"Ga": 13.13, "Hf": 9.43, "O": 66.33, "Ta": 11.11}, "how_its_cells_were_made": "The learned potential PET-MAD-S 1.6 cooled 6 melts of about 99 atoms (starting temperature 4400 to 4500 K) at 96 to 99 K/ps, with its pressure corrected to DFT's, to 45% of their starting temperature, and then to 300 K in a few ps. VASP, in r²SCAN+rVV10 without spin, then relaxed each glass's atoms and volume at 0 K. Springs kept the hot anions from pairing. So fast a quench leaves more disorder than a real glass has, and the composition may really crystallise or unmix.", "cell": "Number 6 of 6. One cell's values scatter about the glass's.", "atoms_in_the_cell": {"Ga": 13, "Hf": 9, "O": 65, "Ta": 11}, "structure": {"method": "A learned potential's quench, last relaxed in r²SCAN+rVV10 by our DFT code.", "cubic_cell_side_angstrom": 10.744, "positions_angstrom": {"Ga": [[8.22, 6.8, 9.81], [4.33, 7.12, 1.73], [9.48, 6.03, 2.23], [1.26, 0.24, 9.14], [2.52, 7.91, 4.53], [1.33, 4.53, 1.44], [3.35, 3.07, 2.97], [6.48, 2.82, 3.71], [3.25, 0.73, 5.36], [8.64, 3.95, 5.27], [0.53, 5.32, 9.02], [5.92, 9.21, 5.25], [4.95, 0.19, 3.03]], "Hf": [[5.15, 2.21, 7.18], [9.5, 2.15, 8.61], [8.51, 7.13, 5.52], [2.86, 6.77, 9.79], [3.84, 2.22, 10.5], [7.09, 10.0, 8.33], [6.36, 4.99, 0.69], [8.24, 0.96, 5.77], [5.4, 5.74, 4.28]], "O": [[7.38, 6.36, 6.95], [5.32, 9.47, 9.34], [4.39, 5.72, 0.48], [2.34, 4.84, 8.23], [1.49, 6.49, 5.1], [1.96, 4.2, 3.28], [8.29, 6.12, 0.83], [8.35, 8.9, 1.33], [9.67, 5.51, 5.59], [3.11, 8.0, 0.67], [8.81, 2.78, 6.68], [8.09, 2.66, 9.91], [9.6, 4.43, 3.44], [6.28, 1.09, 8.22], [8.3, 8.42, 8.9], [5.64, 8.42, 1.17], [10.43, 8.89, 10.23], [1.47, 0.55, 5.18], [0.53, 6.01, 2.48], [0.07, 3.69, 8.44], [2.72, 0.44, 10.28], [3.85, 7.02, 3.52], [5.7, 8.56, 7.07], [5.8, 4.0, 7.74], [1.22, 7.1, 8.52], [9.72, 6.31, 8.96], [6.22, 1.84, 5.42], [6.19, 6.28, 2.36], [5.22, 0.76, 0.12], [9.73, 8.18, 6.56], [6.12, 1.52, 2.39], [8.37, 2.35, 4.1], [5.61, 3.2, 0.05], [8.66, 1.18, 1.47], [7.29, 10.01, 6.16], [1.01, 3.77, 5.77], [7.72, 0.05, 10.3], [6.59, 9.75, 3.37], [4.36, 6.91, 8.51], [3.58, 2.59, 8.63], [3.91, 0.14, 7.13], [3.82, 10.17, 1.85], [9.51, 10.56, 4.67], [1.48, 5.51, 10.65], [6.55, 7.54, 4.59], [1.13, 1.6, 7.91], [3.63, 1.46, 3.64], [0.14, 1.79, 3.12], [8.85, 0.45, 7.69], [4.41, 10.07, 4.65], [7.54, 3.49, 1.71], [7.01, 4.56, 4.68], [0.75, 9.71, 7.98], [2.89, 8.9, 9.27], [10.49, 3.63, 1.07], [4.93, 3.97, 3.3], [4.7, 5.82, 6.09], [10.43, 0.84, 10.01], [2.78, 3.16, 1.16], [6.66, 5.85, 9.6], [10.73, 10.29, 1.87], [3.04, 8.36, 6.23], [1.32, 8.99, 3.76], [3.36, 2.55, 6.12], [8.7, 7.24, 3.41]], "Ta": [[6.99, 1.7, 0.45], [9.48, 2.71, 2.33], [0.4, 10.64, 3.82], [9.54, 10.22, 0.47], [0.64, 5.06, 4.46], [5.74, 5.84, 7.67], [1.96, 3.21, 7.39], [10.42, 8.24, 8.35], [3.95, 9.04, 7.65], [7.09, 8.19, 2.46], [4.05, 9.72, 0.07]]}}, "density": {"method": "The volume that VASP's r²SCAN+rVV10 gave after the learned potential's quench.", "known_error": "It was 4% from the measured density (root mean square) in 45 oxide glasses and dense films.", "g_per_cm3": 7.42}, "thermal_conductivity": {"method": "Calculated by the harmonic theory of Allen and Feldman, in r²SCAN+rVV10 without spin, by our plane-wave PAW DFT code. That relaxed the cell's atoms again at its volume, to 0.003 eV/Å, and found its force constants by perturbation theory, at 500 eV and Γ. They were interpolated to 4×4×4 wavevectors, with the long-ranged forces of the Born charges. A mode's diffusivity sums its couplings to the others by the heat flux, and we gave that sum's delta function a Gaussian's standard deviation of 1.1 meV, which is four spacings of the lower half of the modes. The modes have Bose–Einstein statistics, and the structure is frozen at every temperature. Anharmonicity, the long free paths of sound waves, any electrons' heat and a film's interfaces are left out.", "known_error": "It usually reads low, and it failed its check on films. For about 55 bulk oxide glasses at room temperature, it gave a median 0.8 of the measured value, and 0.65 to 1.1 for eight in ten. About a quarter of those were measured as diffusivities, which we multiplied by our own heat capacities. For 19 oxide and nitride films the median was 0.8 too, but that range was 0.5 to 1.6, and it predicted the changes between one laboratory's films no better than assuming none. In–Zn and In–Ga–Zn oxides read 0.45 to 0.75, and no oxide of Hf or Zr could be checked. Other temperatures are nearly unchecked, and the cold values can be much lower still, as Si₃N₄'s was at 100 K.", "at_300_k_w_per_m_k": 0.743, "along_x_y_and_z_at_300_k_w_per_m_k": [0.685, 0.766, 0.778], "by_temperature_w_per_m_k": {"100 K": 0.384, "150 K": 0.517, "200 K": 0.616, "250 K": 0.689, "300 K": 0.743, "400 K": 0.813, "500 K": 0.854, "600 K": 0.879}}, "dielectric_response": {"method": "Perturbation theory in r²SCAN+rVV10 by our DFT code, on a shifted 2×2×2 mesh, with the ions' part from the harmonic modes at Γ. One soft mode can dominate that part in a cell.", "known_error": "These weren't themselves checked against measurements. In 356 oxide cells both constants were a median 2% above those of a method in VASP, whose static constant erred by about 25% against measured oxides. That one was 1.6 to 1.8 times too high for five of nine films with much La or Zr, and only 0.4 to 0.6 of the four highest measured constants, those of Nb₂O₅, SrTa₂O₆, LaLuO₃ and a bismuth borate.", "electronic_dielectric_constant": 4.05, "static_dielectric_constant": 16.2, "mean_born_charges_e": {"Ga": 3.18, "Hf": 4.97, "O": -2.31, "Ta": 5.81}}, "run_times": ["r²SCAN+rVV10 relaxation, perturbation theory with a field and Allen–Feldman sums in our DFT code (98 atoms): 530 s on 16 vCPUs (AMD EPYC)."]}